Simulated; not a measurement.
{"formula": "CsBr", "space_group": "Pm-3m", "property": "the optical frequencies, with the atoms that move in each", "method": {"name": "lattice dynamics at Γ, starting from the crystal as relaxed in LAK", "program": "VASP 6.6.1", "run_in": "LAK", "as_run": ["VASP calculated the vibrations at Γ from displacements in LAK, for the relaxed crystal."], "in_general": "The harmonic frequencies at the zone centre of the primitive cell are calculated in the ground state's own method and magnetic order, for a metal or an insulator. They leave out the longitudinal shift, anharmonicity and the rest of the zone, so they can't show that a crystal is stable. Against 15 or more crystals' measurements, r²SCAN's and HSE06's highest frequency was typically 2 or 3% off, more if soft. Our DFT code gives the force constants, or VASP the forces on displaced atoms, from which our own scripts take them. The scripts impose the crystal's symmetry and the acoustic sum rule, and find the modes."}, "notes": ["VASP calculated the vibrations at Γ from displacements in LAK, for the relaxed crystal."], "structure": {"cell": {"a": 4.321}, "sites": [["Cs", "1a", 0, 0, 0], ["Br", "1b", 0.5, 0.5, 0.5]], "relaxed_in": "LAK", "starting_structure": "a measured one from the Crystallography Open Database"}, "values": {"lowest_optical_vibration_at_Γ_in_cm⁻¹": 76, "highest_vibration_at_Γ_without_the_longitudinal_shift_in_cm⁻¹": 76}, "notes_on_the_results": {"notes": ["Optical vibrations at Γ in cm⁻¹: 76 (×3). Its kinetic energy is 62% Br and 38% Cs. In a polar crystal these are the transverse frequencies.", "Each element's frequency in cm⁻¹, if one of its atoms moved in every primitive cell, all in step, with the other atoms held, as a root mean square over sites and directions: Cs 46 and Br 60. The root mean square of all the frequencies at Γ, with the three acoustic ones as zero, is 53 cm⁻¹."]}, "run_times": {"this_calculation": ["VASP, LAK forces in one displaced cell for Γ phonons, 2 runs (2 atoms, 108 k-points): 29 to 89 s each on 16 vCPUs (AMD EPYC)."]}}